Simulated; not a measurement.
{"formula": "MgSb", "space_group": "Pbca", "property": "refractive index and optical absorption", "method": {"name": "r²SCAN+rVV10 by independent particles, moved to HSE06's gap, without excitons, local fields, phonons or spin–orbit coupling", "program": "dft", "known_error": "In our tests on 54 crystals with direct gaps over 1.2 eV, it missed the refractive index measured below the gap by 3% on average, while Abbe numbers were about a quarter too high, and absorption near the edge was often only half the measured."}, "notes": ["Local fields, which are strong in a molecule or a molecular ion, would lower the index most along its bonds, and can halve the birefringence. If p, d or f levels of Sb form a band edge, spin–orbit coupling mixes them, which can brighten a weak or forbidden transition, though not one that parity forbids, and can shrink the spread between polarisations.", "Coordinates of k are in the reciprocal axes of the conventional cell.", "The remaining notes are on the crystal's structure and ground state.", "Without spin–orbit coupling, a narrow gap in r²SCAN+rVV10 of a compound of Sb, Te, Hg or Tl can be too wide as well as too narrow."], "caution": "Some of these results are doubtful; see the notes after them.", "values": {"refractive_index_at_long_wavelengths": 3.78, "electronic_permittivity": 14.3, "refractive_index_at_589_nm": 4.61, "refractive_index_at_589_nm_by_polarisation": {"along a": 5.0, "along b": 4.48, "along c": 4.32}, "birefringence_at_long_wavelengths": 0.288, "birefringence_at_589_nm": 0.686, "abbe_number": null, "onset_of_direct_absorption_at_1_per_μm_eV": 1.16, "onset_above_band_gap_eV": 0.45, "onset_of_direct_absorption_at_10_per_μm_eV": 1.68, "direct_absorption_at_589_nm_per_μm": 29, "efficiency_of_an_ideal_solar_cell_0.5_μm_thick_by_direct_absorption_percent": 17.1}, "structure": {"cell": {"a": 6.42, "b": 8.471, "c": 7.898}, "sites": [["Mg", "8c", 0.0144, 0.1001, 0.1872], ["Sb", "8c", 0.167, 0.1069, 0.5499]], "relaxed_in": "r²SCAN+rVV10", "starting_structure": "a calculated one from the Alexandria database"}, "ground_state": {"method": "r²SCAN+rVV10", "program": "dft", "energy_above_hull_meV_per_atom": 48, "magnetic_order": "none"}, "notes_on_the_results": {"notes": ["Every transition is moved up by 0.21 eV, which makes the least direct gap 0.96 eV, as in HSE06. The band gap in HSE06 is 0.72 eV, and without phonons nothing is absorbed between the two.", "The transition across r²SCAN+rVV10's least direct gap, at a point near k = (0.44, 0, 0.01), is weak: its Kane energy 2|p|²/m is 0.21 eV, as a mean over polarisations (0.62 along a, 0.00 along b and 0.01 along c). That is summed over the 2 transitions within about 0.03 eV of the lowest. The first transition at that point whose mean Kane energy is 1 eV or more lies 0.58 eV higher.", "Some polarisation reaches 1 per μm at 1.07 eV, and at 1.22 eV all of them do, a spread of 0.16 eV. By axis, it is first reached at 1.07 eV along a, 1.22 eV along b and 1.16 eV along c.", "Up to 8 eV, the mean ε₂, smoothed by 0.1 eV, has a peak of 21 at 2.8 eV.", "Light of 589 nm lies above the direct gap, so the index there is the real part of a complex one, which we haven't tested and which can change fast with the wavelength. The mean index doesn't rise from 656 nm to 486, where it is 4.75 and 4.55, so it has no Abbe number.", "Sunlight (AM1.5G) offers 59.8 mA/cm² above the band gap of 0.72 eV, of which a film 500 nm thick on a mirror, with no reflection at its front, absorbs 43.2 by direct transitions. With only the radiative loss of a perfect absorber with that gap, a film's efficiency would be 17.1%.", "Spin–orbit coupling, which is left out, narrows the least direct gap by 0.06 eV, and may move the onsets by as much.", "The onsets share the error of HSE06's gap. In our tests on 27 semiconductors to which it gave under 1 eV, HSE06 missed the measured gap by 0.2 eV on average."]}, "run_times": {"this_property": ["HSE06 single point with band energies (16 atoms, 54 k-points, bands at 7 k-points): 32 s on 32 vCPUs (AMD EPYC).", "r²SCAN+rVV10 single point with independent-particle optics (16 atoms, 72 k-points, 36-point k-mesh for the optics, 177 bands, k·p interpolation between the k-points): 1.7 min on 4 vCPUs (AMD EPYC).", "r²SCAN+rVV10 single point with independent-particle optics (16 atoms, 72 k-points, 1 k-point for the optics, 25 empty bands): 38 s on 4 vCPUs (AMD EPYC).", "Together these used 26 vCPU-minutes."]}}